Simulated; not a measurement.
{"formula": "Au3NbTe4", "space_group": "P-43m", "property": "point defect", "of": {"defect": "interstitial Te"}, "method": {"name": "HSE06 supercell at one k-point, with the atoms held where r²SCAN+rVV10 left them after a search in PBEsol, and corrected for its size", "program": "VASP 6.6.1, with our DFT code for the band gap and the permittivities, and pydefect 0.10.1 for the correction"}, "notes": ["Charges from +2 to −2 were calculated, in a supercell of 48 atoms whose images lie 10.8 Å apart. There, at one mean-value k-point, away from Γ, VASP relaxed 19 defect structures with PBEsol, and then, with r²SCAN+rVV10, the best at each charge that the defect held. A relaxation stops, often at its first step in the second functional, once it is predicted to gain under 4 meV more in the first or 8 meV in the second, and that gain is counted. One that runs out of steps may have up to 50 meV left. The size correction (after Kumagai and Oba) uses a static permittivity of 11.1.", "Each charge's spin was chosen at a k-point that splits degenerate levels, and in PBEsol unless another came close there, so a higher one may be the true one. Only its likeliest places were calculated, so a lower one may have been missed. Only the nearest neighbours are listed, so longer bonds may be left out.", "The remaining notes are on the crystal's structure and ground state.", "Without spin–orbit coupling, a narrow gap in r²SCAN+rVV10 of a compound of Sb, Te, Hg or Tl can be too wide as well as too narrow."], "caution": "Some of these results are doubtful; see the notes after them.", "values": {"host_band_gap_eV": 1.57, "stable_charges": [2, 0, -1], "transition_levels": [{"charges": "+2/0", "above_valence_band_eV": 0.15, "below_conduction_band_eV": 1.43}, {"charges": "0/-1", "above_valence_band_eV": 0.87, "below_conduction_band_eV": 0.7}]}, "structure": {"cell": {"a": 6.209}, "sites": [["Au", "3c", 0, 0.5, 0.5], ["Nb", "1b", 0.5, 0.5, 0.5], ["Te", "4e", 0.2462, 0.2462, 0.2462]], "relaxed_in": "r²SCAN+rVV10", "starting_structure": "a calculated one from the Alexandria database"}, "ground_state": {"method": "r²SCAN+rVV10", "program": "our DFT code", "energy_above_hull_meV_per_atom": 1, "magnetic_order": "none"}, "notes_on_the_results": {"notes": ["VASP then ran HSE06 on five of the defect's structures and on the perfect cell, with the atoms held. Those are the states that were stable in r²SCAN or might become so, and the hybrid hasn't tested any other charge. The valence-band top is the perfect cell's highest level, moved by r²SCAN's step from its k-point to the true top, and the gap of 1.6 eV is HSE06's by our DFT code. These values leave out spin–orbit coupling, which narrows the ground state's gap by 0.09 eV.", "As the Fermi level rises through the gap, the defect's charge goes from +2 to 0, then −1. (+2/0) lies 0.15 eV above the valence-band top and 1.43 eV below the conduction-band bottom. It takes more than one electron at once (negative U), and there the charge +1 lies 0.17 eV higher. (0/−1) lies 0.87 eV above the valence-band top and 0.70 eV below the conduction-band bottom.", "Counting from the valence-band top, the study from r²SCAN+rVV10's energies, in the same gap, has (+2/0) at 0.18 eV; (0/−1) at 0.89 eV.", "At a charge of −1, with one unpaired electron and 77% of the atoms' spin on one Nb, it has 1 Au at 2.64 Å and 1 Te at 2.69 Å, and one Te atom has moved 1.5 Å away from it. At a charge of 0, it has 1 Au at 2.62 Å and 1 Te at 2.68 Å, and one Te atom has moved 1.3 Å away from it. At a charge of +2, it has 3 Te at 2.78 to 3.14 Å, 2 Au at 2.79 to 2.89 Å and 1 Nb at 2.96 Å, and one Au atom has moved 0.9 Å away from it.", "That near the valence-band top, and at so high a charge, (+2/0) may not lie in the gap at all, given the error of the correction for the cell's size."], "on_the_method": {"known_error": "This sort of defect wasn't checked systematically, but donors' levels deeper than 0.1 eV were 0.3 eV from measured ones on average, and anion vacancies' 0.5 eV."}}, "run_times": {"this_property": ["Our DFT code, r²SCAN single point, 2 runs (8 atoms): 8 s (54 k-points) and 11 s (256 k-points) on 4 vCPUs (AMD EPYC).", "Our DFT code, r²SCAN single point with band energies, 2 runs (8 atoms, 54 k-points): 11 s (bands at 14 k-points) and 13 s (bands at 19 k-points) on 4 vCPUs (AMD EPYC).", "Our DFT code, HSE06 single point with band energies (8 atoms, 54 k-points, bands at 4 k-points): 65 s on 16 vCPUs (AMD EPYC).", "Our DFT code, r²SCAN single point with band energies (8 atoms, 5×5×5 k-mesh, bands at 4 k-points): 12 s on 4 vCPUs (AMD EPYC).", "Our DFT code, r²SCAN DFPT Γ-point phonons, permittivity and Born charges with their ground state (8 atoms, 5×5×5 k-mesh, further k-points of its own for the field's response): 48 s on 16 vCPUs (AMD EPYC).", "pydefect, finite-size charge corrections, 22 runs: 2 to 3 s each on 4 vCPUs (AMD EPYC), summing to 48 s.", "Its runs, timed or not, include those on the perfect crystal, and the semilocal search for the defect's structures."]}}